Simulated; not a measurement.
{"molecule": "Zn(acac)2", "what": "The cross section and rate for the ionisation of bis(acetylacetonato)zinc by electrons, with its polarisability, in the gas", "formula": "C10H14O4Zn", "ligands": {"acac": "acetylacetonato"}, "about": "Each species is calculated as one molecule in vacuum, in its lowest form found. Molecules are chosen to fill series, and some have never been made.", "series": ["The ions of M(acac)2, in the gas", "The ions of Zn(acac)X, in the gas", "The ions of ZnX2, in the gas", "The ions of ZnF₂₋ₙ(acac)ₙ, in the gas", "The ions of ZnCl₂₋ₙ(acac)ₙ, in the gas", "The ions of Zn(OH)₂₋ₙ(acac)ₙ, in the gas"], "method": {"structure": "The lowest form found of the neutral, a singlet, from starts that the learned potential OrbMol-v2 proposed. It was relaxed in ωB97X-D3(BJ), in PySCF.", "cross_section": "The binary-encounter-Bethe (BEB) model of Kim and Rudd (Phys. Rev. A 50, 3954), a formula with no fitted constant, on the binding and kinetic energies of Hartree–Fock orbitals from PySCF 2.15.1. Those are in def2-TZVP. The level with the largest share (98%) of the orbital that ωB97X-D3(BJ)'s ion lacks is moved to ωB97M-V's vertical ionisation energy, as is any that lies above that, and the others keep Hartree–Fock's energies, which are often too deep. The rates depend strongly on those levels, so they're rougher than the peak. It's the total over all the ions that a collision gives, but leaves out excitation followed by autoionisation. Orbitals of like energies are listed together. Atoms beyond Ne have that basis uncontracted, and SBKJC core potentials, after Huo and Kim (Chem. Phys. Lett. 319, 576). Ionisation from those cores is left out.", "on_G₀W₀'s_levels": "The same sum, on ωB97X-D3(BJ)'s orbitals in that basis, with their binding energies from PySCF's G₀W₀ (density-fitted, by analytic continuation), and with no level moved. Each estimates a band of the photoelectron spectrum, without spin–orbit coupling, though beyond about 20 eV a real band often breaks up into satellites. Levels that DFT puts deeper than 40 eV only keep DFT's energies, and are marked so. A level's make-up is Löwdin's, in the free atoms' orbitals.", "dipole_and_polarisability": "ωB97M-V without its VV10 term, in PySCF, with all electrons in x2c-TZVPPall and diffuse functions. The polarisability is the electronic part alone, from the dipole in small static fields."}, "checks_against_measurements": ["On 13 measured peak cross sections of main-group molecules (etchants, CO2 and halides of Si, Ga, Ge and Sn), BEB on Hartree–Fock's levels is off by a mean of 1.54 Å² (20.6%), and it misses the limits that were set beforehand (20% in values, 50% in their differences, and 85% of those with the right sign). Its mean signed error is -9.8%, and its largest is 3.71 Å². Its differences between related molecules are 38% off, and 10 of the 11 that are clearly not zero have the right sign. On those 13, BEB on G₀W₀'s levels is off by 22.7%, and misses the limits too. On 7 more (alcohols, oxides of nitrogen and C2H2), which are too few to judge, the two are off by 12.5% and 20.6%, or 16.1% and 19.5% with a rough value for SiMe4.", "The rates, and the cross sections away from the peak, aren't checked.", "On 240 measured photoelectron bands up to 20 eV, of 50 small closed-shell molecules with no metal (matched in order), G₀W₀ is off by a mean of 0.24 eV (1.6%) and at most 1.0 eV, which passes the limit of 3% that was set beforehand. On 58 measured first bands of closed shells, many with heavy atoms, G₀W₀ is off by a mean of 0.15 eV (1.3%) and at most 0.5 eV, which passes the limit of 3% that was set beforehand. Radicals' aren't checked.", "On 16 measured polarisabilities (of hydrides, halides, three metallocenes and OsO4), ωB97M-V is off by a mean of 0.31 Å³ (3.6%), which passes the limit of 6% that was set beforehand, as do its trends. It had no case like this one, so this counts as unchecked."], "vertical_ionisation_energy_eV": {"ωB97M-V": 8.43, "PBE0-D3(BJ)": 8.06, "r²SCAN-D4": 7.78, "B2GP-PLYP-D3(BJ)": 8.51}, "Hartree–Fock_orbitals_[binding_eV,kinetic_eV,electrons]": [[9.0, 38.7, 4, "moved to the ionisation energy"], [11.3, 68.3, 4], [12.8, 58.4, 4], [13.6, 51.7, 4], [14.1, 43.4, 4], [14.7, 35.9, 4], [14.9, 54.2, 2], [15.2, 29.3, 4], [15.4, 41.6, 2], [16.0, 31.3, 4], [16.3, 46.8, 4], [16.5, 36.0, 4], [17.8, 54.6, 2], [17.8, 86.7, 4], [17.9, 36.9, 2], [18.8, 132.6, 2], [20.3, 53.4, 2], [20.6, 284.4, 4], [21.1, 206.9, 6], [22.0, 90.7, 4], [25.9, 37.7, 4], [27.5, 40.8, 4], [28.8, 44.6, 4], [37.3, 70.1, 8], [105.0, 150.9, 6], [157.2, 79.0, 2], [306.5, 435.9, 20], [558.9, 794.4, 8]], "BEB_cross_section_Å²": {"10 eV": 0.559, "12 eV": 1.35, "15 eV": 3.06, "20 eV": 8.4, "30 eV": 17.5, "50 eV": 26.1, "70 eV": 28.8, "100 eV": 29.0, "200 eV": 24.4, "500 eV": 15.2, "1000 eV": 9.45}, "its_peak": {"eV": 86, "Å²": 29.2}, "BEB_rate_coefficient_for_Maxwellian_electrons_m³_per_s": {"kT = 2 eV": {"value": 7.5e-16, "with_the_methods'_highest_and_lowest_ionisation_energies": [7.2e-16, 1.1e-15]}, "kT = 3 eV": {"value": 5.2e-15, "with_the_methods'_highest_and_lowest_ionisation_energies": [5.1e-15, 6.5e-15]}, "kT = 5 eV": {"value": 3.2e-14, "with_the_methods'_highest_and_lowest_ionisation_energies": [3.2e-14, 3.6e-14]}, "kT = 10 eV": {"value": 1.8e-13, "with_the_methods'_highest_and_lowest_ionisation_energies": [1.8e-13, 1.9e-13]}}, "on_G₀W₀'s_levels": {"G₀W₀_levels_[binding_eV,kinetic_eV,electrons,make-up]": [[8.6, 47.7, 4, "58% C 2p, 37% O 2p"], [9.7, 76.1, 4, "65% O 2p, 26% C 2p"], [11.0, 60.4, 2, "72% O 2p"], [11.3, 69.7, 2, "65% O 2p"], [12.2, 66.2, 2, "56% O 2p, 27% C 2p"], [12.3, 50.0, 2, "58% O 2p, 29% C 2p"], [12.9, 55.3, 4, "44% C 2p, 30% O 2p"], [13.4, 88.9, 2, "35% C 2p, 32% O 2p"], [13.5, 41.4, 4, "56% C 2p, 28% H 1s"], [14.1, 44.3, 2, "49% C 2p, 20% H 1s"], [14.3, 31.0, 4, "56% C 2p, 36% H 1s"], [14.5, 49.1, 4, "47% C 2p, 39% O 2p"], [14.9, 30.4, 2, "58% C 2p, 24% H 1s"], [14.9, 53.5, 2, "55% C 2p, 24% H 1s"], [15.0, 146.3, 4, "39% Zn 3d, 35% C 2p"], [15.4, 68.8, 4, "47% C 2p, 26% O 2p"], [15.5, 213.6, 4, "65% Zn 3d, 20% C 2p"], [16.1, 36.6, 2, "57% C 2p"], [16.1, 262.7, 2, "86% Zn 3d"], [16.5, 111.8, 2, "34% C 2p, 30% Zn 3d"], [17.2, 126.0, 4, "34% Zn 3d, 30% O 2p"], [17.9, 97.5, 2, "38% O 2p, 21% Zn 3d"], [18.0, 50.0, 2, "46% O 2p"], [19.3, 51.3, 4, "37% C 2p, 27% C 2s"], [22.5, 38.7, 4, "44% C 2s, 30% C 2p"], [23.9, 41.4, 4, "47% C 2s, 22% C 2p"], [24.6, 45.4, 4, "54% C 2s, 22% C 2p"], [31.4, 70.6, 8, "57% O 2s"], [89.4, 150.2, 6, "100% Zn 3p", "DFT's"], [136.7, 78.6, 2, "99% Zn 3s", "DFT's"], [280.4, 435.5, 20, "99% C 1s", "DFT's"], [522.7, 793.8, 8, "100% O 1s", "DFT's"]], "BEB_cross_section_Å²": {"10 eV": 0.443, "12 eV": 1.46, "15 eV": 3.98, "20 eV": 10.4, "30 eV": 20.4, "50 eV": 29.7, "70 eV": 32.6, "100 eV": 32.8, "200 eV": 27.7, "500 eV": 17.3, "1000 eV": 10.8}, "its_peak": {"eV": 86, "Å²": 33.0}, "BEB_rate_coefficient_for_Maxwellian_electrons_m³_per_s": {"kT = 2 eV": 8.2e-16, "kT = 3 eV": 6.1e-15, "kT = 5 eV": 3.9e-14, "kT = 10 eV": 2.1e-13}, "agreement": "Its first level, at 8.63 eV, is 2% above ωB97M-V's vertical ionisation energy. Its peak is 13% above that on Hartree–Fock's levels, and its rate at kT = 3 eV is 18% above theirs."}, "in_ωB97M-V": {"dipole_moment_D": 0.01, "mean_polarisability_Å³": 24.4}, "atoms_in_ωB97X-D3(BJ)_Å": "Zn 0.000 0.000 0.000; C -3.312 -1.892 1.821; C -2.205 -0.895 1.567; O -1.490 -1.138 0.542; C -2.046 0.192 2.449; C -1.069 1.203 2.351; C -1.041 2.301 3.389; O -0.174 1.295 1.450; H -2.869 -2.894 1.933; H -3.970 -1.924 0.939; H -3.905 -1.651 2.713; H -2.744 0.258 3.284; H -1.155 3.272 2.881; H -1.827 2.189 4.147; H -0.055 2.303 3.877; C 3.726 -1.592 -1.202; C 2.412 -0.850 -1.258; O 1.734 -0.877 -0.181; C 2.040 -0.204 -2.454; C 0.853 0.525 -2.668; C 0.613 1.158 -4.018; O -0.073 0.715 -1.814; H 4.340 -1.165 -0.393; H 3.530 -2.643 -0.941; H 4.281 -1.546 -2.148; H 2.735 -0.274 -3.291; H 0.481 2.243 -3.883; H 1.431 0.973 -4.726; H -0.329 0.766 -4.432", "run_times": ["ωB97X-D3(BJ) relaxations of a neutral species, with its vibrations, and its single points in four functionals and with spin–orbit coupling, and its ions at that structure, its Hartree–Fock orbitals and its dipole in small fields, in PySCF (29 atoms): 3,344 s on 16 vCPUs (AMD EPYC).", "ωB97X-D3(BJ) single points of a neutral and its cation, with the neutral's Hartree–Fock orbitals and G0W0 levels, in PySCF (29 atoms): 560 s on 32 vCPUs (AMD EPYC)."]}